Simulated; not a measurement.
{"formula": "V2MoRu", "space_group": "P4/mmm", "property": "Bader charges", "method": {"name": "r²SCAN, with Bader's analysis of the density", "program": "our DFT code", "known_error": "In our tests on over 100 crystals, our DFT code's and VASP's mean charges of an element differed by 0.01 e in the median, and by about 0.3 e at most, in perchlorates, where our DFT code's match a calculation with all the electrons."}, "notes": ["A Bader charge is not an oxidation state: in a salt it's usually smaller, and in an alloy it also counts how the atoms share the space.", "Our own script averages the atoms' charges, and gives any maximum of the density on a bond between two like atoms of a non-metal or metalloid to those atoms.", "Electrons between the atoms, as in an electride, count as an atom's unless the density has a maximum there."], "structure": {"cell": {"a": 4.275, "c": 3.013}, "sites": [["V", "2e", 0, 0.5, 0.5], ["Mo", "1a", 0, 0, 0], ["Ru", "1c", 0.5, 0.5, 0]], "relaxed_in": "r²SCAN", "starting_structure": "a calculated one from the Open Quantum Materials Database"}, "values": {"mean_charges_e": {"V": 0.91, "Mo": -0.45, "Ru": -1.36}, "mean_basin_volumes_Å3": {"V": 9.9, "Mo": 16.7, "Ru": 18.6}}, "ground_state": {"method": "r²SCAN", "program": "our DFT code", "energy_above_hull_meV_per_atom": 0, "magnetic_order": "none"}, "run_times": {"this_property": ["Our DFT code, r²SCAN single point with Bader charges (4 atoms, 3,630 k-points): 23 s on 4 vCPUs (AMD EPYC)."]}}